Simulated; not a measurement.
{"formula": "TiIrSn", "space_group": "F-43m", "property": "relaxed structure and formation energy", "method": {"name": "r²SCAN", "program": "dft", "known_error": "On alloys and other crystals with few anions or none in our tests, it missed measured formation enthalpies by 0.05 eV per atom and volumes by 1.5% on average. Its competing phases and elements may have used one too. Put on one zero, their energies agreed within 0.13 meV per atom in nine of ten, but about one magnetic run in fifty ended in another state."}, "notes": ["A learned potential took the relaxation's first steps, and DFT finished it. No distortion of lower symmetry was looked for, except any that an order of spins or orbitals brings, so the crystal may be unstable against one.", "The values with spin–orbit coupling rest on a further run, with no atom moved and the spins started along c. All the others leave it out.", "The hull is built from a list of measured and predicted phases of these elements, in the same method. Most of those were relaxed by a learned potential and then loosely by DFT, which in a few left the potential's cell as it was.", "In our tests the cohesive energies of 22 transition metals missed by 0.4 eV per atom on average, and a compound carries its elements' errors in proportion.", "The states at the Fermi level are averaged over about 0.1 eV.", "The formation energy is relative to ω-Ti (lower in r²SCAN than its usual form), fcc Ir and grey Sn.", "The relaxed crystal is itself among the listed phases, one from the Materials Project.", "r²SCAN puts grey tin, the reference for Sn, about 0.1 eV per atom too far below white tin, the metal (against the real difference in Mehl et al., arXiv:2010.07168). So a metal's formation energy can be about 0.1 eV too high for each Sn atom, as our fit to measured intermetallics also finds, with a wide scatter. That changes its energy above the hull only where elemental Sn is a competing phase.", "r²SCAN can give a metal moments that are too large, or that the real one lacks, and can choose the wrong order."], "caution": "Some of these results are doubtful; see the notes after them.", "structure": {"cell": {"a": 6.172}, "sites": [["Ti", "4a", 0, 0, 0], ["Ir", "4c", 0.25, 0.25, 0.25], ["Sn", "4b", 0.5, 0.5, 0.5]], "relaxed_in": "r²SCAN", "before_relaxation": {"source": "a calculated one from the Materials Project", "space_group": "F-43m", "cell": {"a": 6.177}, "sites": [["Ti", "4a", 0, 0, 0], ["Ir", "4c", 0.25, 0.25, 0.25], ["Sn", "4b", 0.5, 0.5, 0.5]]}}, "values": {"formation_energy_eV_per_atom": -0.667, "energy_above_hull_meV_per_atom": 59, "cohesive_energy_eV_per_atom": 5.69, "band_gap_eV": 0.0, "states_at_fermi_level_per_eV_per_atom": 0.86, "unenhanced_sommerfeld_coefficient_mJ_per_K2_per_mol_of_atoms": 2.03, "density_g_per_cm3": 10.14, "volume_Å3_per_atom": 19.59, "magnetic_order": "ferromagnetic", "kind_of_order_is_decided_in_this_method": true, "net_moment_μB_per_formula_unit": 0.96, "formation_energy_with_spin_orbit_eV_per_atom": -0.661, "band_gap_with_spin_orbit_eV": 0.0, "states_at_fermi_level_with_spin_orbit_per_eV_per_atom": 1.04, "dimensions_of_bonding": 3, "is_polar": false, "nearest_neighbours_Å": {"Ir–Sn": 2.67, "Ti–Ir": 2.67}, "neighbours": {"Ti": "4 Ir at 2.67 Å and 6 Sn at 3.09 Å", "Ir": "4 Sn at 2.67 Å and 4 Ti at 2.67 Å", "Sn": "4 Ir at 2.67 Å and 6 Ti at 3.09 Å"}, "lowest_mixture_of_other_formulas": [{"formula": "TiIr", "space_group": "Cmmm", "share_of_atoms": 0.667, "formation_energy_eV_per_atom": -0.957, "structure_is_from": "OQMD"}, {"formula": "Sn", "share_of_atoms": 0.333}], "energy_above_that_mixture_meV_per_atom": -29}, "notes_on_the_results": {"notes": ["The crystal lies 59 meV per atom above another structure of this formula, one built by analogy with a form of TiRhSn, in space group Cm. That structure has a formation energy of −0.726 eV per atom and 18.7 Å³ per atom, and is listed with 6 atoms in its primitive cell. On its own mesh of k-points, that structure's gap is 0.5 eV in r²SCAN (a full calculation, which looks between those k-points, may find it up to 1 eV narrower, or closed).", "Spin–orbit coupling's change in the states at the Fermi level is so large that it may come from a sharp peak in the density of states, and is then unreliable."]}, "run_times": {"relaxation_and_ground_state": ["The learned potential PET-MAD, first guess at the structure, which DFT may not use (3 atoms): 12 s on 4 vCPUs (Intel Xeon).", "r²SCAN single point, 4 runs (3 atoms): from 6 s (9×9×9 k-mesh, light settings) to 8 s (1,024 k-points, spin-polarised, light settings) on 4 vCPUs (AMD EPYC), summing to 30 s.", "r²SCAN single point, 2 runs (12 atoms, spin-polarised): 17 s (256 k-points, light settings) and 60 s (1,024 k-points) on 16 vCPUs (AMD EPYC).", "r²SCAN relaxation, 2 runs (3 atoms, 4 steps): 8 s (9×9×9 k-mesh, spin-polarised) and 15 s (15×15×15 k-mesh) on 4 vCPUs (AMD EPYC).", "r²SCAN relaxation, 3 runs (spin-polarised): from 10 s (3 atoms, 16×16×16 k-mesh, 3 steps) to 91 s (12 atoms, 1,024 k-points, 6 steps) on 16 vCPUs (AMD EPYC), summing to 1.9 min.", "r²SCAN single point, 3 runs (spin-polarised, light settings): from 46 s (6 atoms, 512 k-points) to 2.5 min (12 atoms, 256 k-points) on 4 vCPUs (AMD EPYC), summing to 5.0 min.", "r²SCAN single point with band energies, 2 runs (3 atoms, 16×16×16 k-mesh, spin-polarised): 21 s (bands at 45 k-points) and 25 s (bands at 132 k-points) on 4 vCPUs (AMD EPYC).", "r²SCAN single point with density of states (3 atoms, 13×13×13 k-mesh, spin-polarised): 15 s on 4 vCPUs (AMD EPYC).", "r²SCAN+SOC single point with density of states (3 atoms, 13×13×13 k-mesh): 3.0 min on 4 vCPUs (AMD EPYC).", "Together these used 91 vCPU-minutes."]}}